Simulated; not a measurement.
{"formula": "RbAu3S2", "space_group": "P-3m1", "property": "relaxed structure and formation energy", "method": {"name": "r²SCAN+rVV10", "program": "our DFT code"}, "notes": ["A learned potential took the relaxation's first steps, and DFT finished it. No distortion of lower symmetry was looked for, except any that an order of spins or orbitals brings, so the crystal may be unstable against one.", "The values with spin–orbit coupling rest on a further run, with no atom moved. All the others leave it out. In our tests on six compounds, our DFT code and VASP differed by 0.01 eV per atom on average in the coupling's effect on the formation energy.", "The hull is built from a list of measured and predicted phases of these elements, in the same method. Most of those were relaxed by a learned potential and then loosely by DFT, which in a few left the potential's cell as it was.", "In our tests the cohesive energies of 22 transition metals missed by 0.4 eV per atom on average, and a compound carries its elements' errors in proportion.", "The formation energy is relative to bcc Rb, fcc Au and orthorhombic S₈.", "The gap in r²SCAN+rVV10 is typically 20 to 30% too narrow, by our tests.", "With spin–orbit coupling a gap in r²SCAN+rVV10 is usually too narrow, so it needn't be nearer the real one than the gap without."], "values": {"formation_energy_eV_per_atom": -0.469, "energy_above_hull_meV_per_atom": 0, "cohesive_energy_eV_per_atom": 3.54, "band_gap_eV": 1.84, "gap_is_direct": false, "least_direct_gap_eV": 2.2, "density_g_per_cm3": 7.77, "volume_Å3_per_atom": 26.38, "magnetic_order": "none", "formation_energy_with_spin_orbit_eV_per_atom": -0.454, "band_gap_with_spin_orbit_eV": 1.67, "least_direct_gap_with_spin_orbit_eV": 1.88, "dimensions_of_bonding": 3, "is_polar": false, "nearest_neighbours_Å": {"Au–S": 2.34, "Rb–S": 3.63}, "neighbours": {"Rb": "6 S at 3.63 Å", "Au": "2 S at 2.34 Å (180° apart) and 4 Au at 3.03 Å", "S": "3 Au at 2.34 Å and 3 Rb at 3.63 Å"}, "shortest_distances_of_other_pairs_Å": {"Rb–Au": 3.92}, "lowest_mixture_of_other_formulas": [{"formula": "Rb4Au6S5", "space_group": "P-62c", "share_of_atoms": 0.625, "formation_energy_eV_per_atom": -0.715, "structure_is_from": "the Materials Project"}, {"formula": "AuS", "space_group": "C2/m", "share_of_atoms": 0.25, "formation_energy_eV_per_atom": -0.089, "structure_is_from": "our own calculations"}, {"formula": "Au", "share_of_atoms": 0.125}], "energy_above_that_mixture_meV_per_atom": 0}, "structure": {"cell": {"a": 6.069, "c": 4.962}, "sites": [["Rb", "1a", 0, 0, 0], ["Au", "3f", 0.5, 0, 0.5], ["S", "2d", "1/3", "2/3", 0.1882]], "relaxed_in": "r²SCAN+rVV10", "before_relaxation": {"source": "a calculated one, made by putting other elements into a structure from the Materials Project or the Crystallography Open Database and relaxing it with the learned potential PET-OMat", "space_group": "P-3m1", "cell": {"a": 6.321, "c": 5.371}, "sites": [["Rb", "1a", 0, 0, 0], ["Au", "3f", 0.5, 0, 0.5], ["S", "2d", "1/3", "2/3", 0.2284]]}}, "notes_on_the_results": {"notes": ["Learned potentials relaxed some other structures of this formula and put them higher, and DFT didn't calculate them. The nearest is in space group C2/m, and is estimated to lie about 170 meV per atom higher.", "The relaxed crystal is itself among the listed phases, one built by analogy with a form of CsAu₃S₂.", "No moments survive from a start with parallel spins.", "The band gap is indirect, from A to M. The least direct gap lies at A."], "on_the_method": {"known_error": "On compounds with a large volume per atom in our tests, it missed measured formation enthalpies by 0.06 eV per atom and volumes by 1.7% on average. Its competing phases and elements may have used any of our builds. Put on one zero, their energies agreed within 0.13 meV per atom in nine of ten, but about one magnetic run in fifty ended in another state."}}, "run_times": {"relaxation_and_ground_state": ["Our DFT code, r²SCAN+rVV10 single point, 3 runs (6 atoms): from 4 s (48 k-points) to 7 s (252 k-points) on 4 vCPUs, summing to 17 s.", "Our DFT code, r²SCAN+rVV10 relaxation (6 atoms, 80 k-points, 7 steps): 11 s on 4 vCPUs (Intel Xeon).", "Our DFT code, r²SCAN+rVV10 single point with band energies, 4 runs (6 atoms, 80 k-points): from 5 s (bands at 4 k-points) to 8 s (bands at 69 k-points) on 4 vCPUs, summing to 25 s.", "Our DFT code, r²SCAN+rVV10+SOC single point with band energies (6 atoms, 48 k-points, bands at 10 k-points): 8 s on 4 vCPUs (AMD EPYC).", "Our DFT code, r²SCAN+rVV10+SOC single point with band energies (6 atoms, 48 k-points, with a search for the band edges over many further k-points): 5 s on 16 vCPUs (AMD EPYC).", "Together these used 5.4 vCPU-minutes."]}}